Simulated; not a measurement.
{"formula": "Hf0.75V0.25N", "space_group": "Fm-3m", "property": "random alloy", "of": {"alloy": "Hf1-xVxN", "x": 0.25}, "method": {"name": "r²SCAN on a special quasirandom cell of 64 atoms, at 0 K and without the entropy of mixing", "program": "The DFT code, and icet 4.0 for the arrangement", "known_error": "We have no test on such alloys, and in our tests on six alloys of two metals, the mixing energy missed the measured or fitted one by 17 meV per atom on average, and by 48 in Cu–Au."}, "notes": ["The cell's spins were started in the antiferromagnetic order that was found for VN. No other start was tried, so a lower state may exist, and a real alloy's spins may be disordered. The mixing energy is taken from each end member's own lowest state, which for HfN has no moments.", "In our tests on metals, r²SCAN made strong magnets' moments 14% too large on average, and gave moments to many that have no magnetic order, which can also shift a mixing energy.", "Without a U, r²SCAN's gap in a compound with moments on an open d shell can be several times too narrow, or missing.", "The distances are means over each shared site's 6 nearest atoms.", "The formation energy is relative to hcp Hf, bcc V and N₂ molecules.", "Our list of phases has no other structure of this formula, so none was compared."], "caution": "Some of these results are doubtful; see the notes after them.", "values": {"mixing_energy_meV_per_atom": -29.8, "interaction_parameter_eV_per_shared_site": -0.318, "formation_energy_eV_per_atom": -1.745, "net_spin_moment_μB_per_atom": null, "mean_sizes_of_spin_moments_in_atomic_spheres_μB": {"V": 1.78}, "density_g_per_cm3": 11.94, "volume_Å3_per_atom": 11.16, "volume_above_vegards_law_percent": 2.7, "mean_nearest_neighbour_distances_Å": {"Hf–N": 2.24, "V–N": 2.23}}, "structure": {"cell": {"a": 4.47}, "sites": [[{"Hf": 0.75, "V": 0.25}, "4a", 0, 0, 0], ["N", "4b", 0.5, 0.5, 0.5]], "relaxed_in": "r²SCAN", "starting_structure": "one between the relaxed HfN and VN, both begun in the structure of HfN, which is a measured one from the Crystallography Open Database"}, "ground_state": {"method": "r²SCAN", "program": "dft", "energy_above_hull_meV_per_atom": 32}, "notes_on_the_results": {"notes": ["By a learned potential, VN would distort in this structure and gain 23 meV per atom. Its energy and volume leave that out, while the alloy's cell was free to distort, so the mixing energy may be too low, and the departure from Vegard's law may be the distortion's.", "Among measured and predicted phases the hull is of HfN (P6_3/mmc) and VN (P-6m2), and lies 62 meV per atom below the end members in this structure, from which the mixing energy is taken.", "The mixing energy takes the end members on their usual meshes, and would be −29.0 meV per atom with them on the cell's own k-points. In our tests on small cells of metals, the k-points left errors of up to 4 meV per atom in the mixing energy.", "The structure is the supercell's average, in HfN's symmetry, and the atoms lie up to 0.12 Å from its sites. A learned potential took the relaxation's first steps, and DFT finished it.", "The HfN on the hull lies 39 meV per atom below a measured form, which is in space group Fm-3m (COD 1539063).", "The cell's net moment of 0.01 μB per atom doesn't count as a value, since it may depend on this one arrangement, and on how its spins were started."]}, "run_times": {"this_property": ["r²SCAN single point, 16 runs: from 1 s (2 atoms, 8×8×8 k-mesh, spin-polarised) to 16 s (2 atoms, 3,840 k-points) on 4 vCPUs, summing to 1.8 min.", "r²SCAN single point, 4 runs (spin-polarised): from 11 s to 54 s (both of those: 8 atoms, 3,456 k-points) on 16 vCPUs (AMD EPYC), summing to 1.8 min.", "r²SCAN single point (64 atoms, 120 k-points, spin-polarised): 22 min on 32 vCPUs (Intel Xeon).", "r²SCAN relaxation, 8 runs: from 10 s (2 atoms, 16×16×16 k-mesh, 4 steps) to 27 s (2 atoms, 23×23×23 k-mesh, spin-polarised, 5 steps) on 4 vCPUs, summing to 2.8 min.", "r²SCAN relaxation, 6 runs (spin-polarised): from 12 s (8 atoms, 600 k-points, 6 steps) to 72 min (64 atoms, 72 k-points, 6 steps) on 16 vCPUs, summing to 74 min.", "r²SCAN single point with band energies (2 atoms, 12×12×12 k-mesh, bands at 298 k-points): 5 s on 4 vCPUs (Intel Xeon).", "r²SCAN single point with band energies (4 atoms, 6,912 k-points, bands at 499 k-points, spin-polarised): 17 s on 16 vCPUs (Intel Xeon).", "r²SCAN single point with density of states (2 atoms, 18×18×18 k-mesh): 4 s on 4 vCPUs (Intel Xeon).", "r²SCAN+SOC single point with density of states (2 atoms, 18×18×18 k-mesh): 47 s on 4 vCPUs (Intel Xeon).", "The learned potential PET-OMat, first guess at the structure, which DFT may not use (2 atoms): 11 s on 4 vCPUs (Intel Xeon).", "r²SCAN relaxation, with its SCF unconverged (2 atoms, 17×17×17 k-mesh, spin-polarised, 4 steps): 34 s on 4 vCPUs (Intel Xeon).", "r²SCAN relaxation, with its SCF unconverged (64 atoms, 72 k-points, spin-polarised, 1 step): 2.8 h on 16 vCPUs (AMD EPYC).", "The learned potential PET-OMat, relaxations of the shaken end members, with the choice of their supercell (64 atoms): 28 s on 4 vCPUs (Intel Xeon).", "icet and the learned potential PET-OMat, search for a special quasirandom structure, and its relaxation to start DFT from (64 atoms): 25 s on 4 vCPUs (Intel Xeon).", "r²SCAN relaxation, out of memory (64 atoms, 72 k-points, spin-polarised): 3 s on 32 vCPUs (AMD EPYC).", "r²SCAN relaxation, unconverged (64 atoms, 72 k-points, spin-polarised, 6 steps): 2.1 h on 16 vCPUs (AMD EPYC).", "Together these used 111 vCPU-hours.", "Of these, the runs added for a random alloy's supercell used 111 vCPU-hours.", "Its runs, timed or not, include those on its pure end members."]}}